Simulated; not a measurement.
{"title": "Selective deposition: a molecule's loss from a full layer of AcOH [acetic acid] on bare Ru(0001), by H₂O [water]", "notation": "A star marks what is bound to the surface. Where an atom or a bond is called the face's, it may be the layer's.", "scope": "Only a few sorts of loss were searched, and “the by-product” is whatever leaves the layer. The co-reactant has to react within the layer. Any that splits elsewhere on the metal and diffuses in is left out. No other isomer of what leaves was searched.", "series": [{"series": "Selective deposition: a molecule's loss from a layer of AcOH [acetic acid] on each surface, by H₂O [water]", "what_changes": "the surface"}, {"series": "Selective deposition: a molecule's loss from a layer of each inhibitor on bare Ru(0001), by H₂O [water]", "what_changes": "the inhibitor"}, {"series": "Selective deposition: a molecule's loss from a layer of AcOH [acetic acid] on bare Ru(0001), by each co-reactant", "what_changes": "the co-reactant"}], "method": {"slab": "The slab was cut from the bulk crystal, with 4 atomic layers. The lowest 2 are held at the bulk's places. Its pattern was then repeated in a wider cell. It carries a layer of C₂H₃O₂ from AcOH, held by O–Ru bonds (AcOH → C₂H₃O₂* + ½ H₂), with 12 in the cell, or 7.6 per nm². Learned potentials proposed that packing, and it's full by our own criterion. For each sort of loss up to three molecules were tried, from the half that the potential finds better held (or the nearest pairs, for a disulfide), and the easiest is given. A weaker one may go sooner, and the last ones later. For this record DFT relaxed all but the 50 held atoms of the slab's 184 (Ru₁₀₀C₂₄H₃₆O₂₄), in a periodic cell of 13.49 by 13.49 Å at 120° (1.57 nm²) that is 27.5 Å high.", "dft": "Plane-wave PAW DFT, with a cutoff of 540 eV (around which the plane waves fade out), a 2×2 mesh of k-points shifted from Γ by 0.5 and 0.5 of a step, Gaussian smearing of 0.2 eV and a dipole correction. Each gas is one molecule in a box, at the same cutoff. Structures were converged on r²SCAN+rVV10's own forces, to 0.03 eV/Å unless a doubt says otherwise, by our optimiser, in which a learned potential only chooses the next point. Each energy is then a single point with a search for lower electronic states, magnetic ones included. The values in optB88-vdW, rev-vdW-DF2 and RPBE are such single points on r²SCAN+rVV10's structures, and not those methods' own minima or saddles. RPBE has no dispersion term, so can put a state that dispersion binds, as it does a large adsorbed molecule, far too high.", "search_for_poses": "The bound state is the lowest unreacted one that the searches for reactions met, so only places near the reacting sites were tried.", "search_for_reactions": "The sorts of reaction were chosen by rule, from the molecule's groups and the face's sites. Each was searched with the potential PET-MAD (PET-MAD-S 1.6, learned from r²SCAN without spin), with D3(BJ) added, from many docked starts at a few sites of each kind, by climbing from half-made bonds and by driving them. DFT followed the likeliest paths of the likeliest sorts, going by their tops and by how firmly their products are held. A product is its own path's, and a lower one may lie at another site. A saddle has a negative curvature in DFT, and was followed down on both sides. No barrier was searched for between the gas, the bound state and a path's own start. A lower path, or another reaction altogether, may exist.", "warnings": "The optimiser's points go through the program's interface for dynamics, which can warn of a trajectory's energy whenever the search jumps to an unrelated structure. A real change of electronic state at a given structure shows against its single point, and is then listed as a doubt.", "states": "All of these are r²SCAN+rVV10's, unless a key names another method. An atom's number is its place in the cell, and a bonded neighbour is any atom within about 1.3 times the sum of the covalent radii, which at a saddle can be a mere contact. Energies count from the surface before the step, with any arriving gas far away. An imaginary wavenumber is from DFT's curvature along a direction that the optimiser's model gave, so its size is a lower limit. Where a molecule has no bound empty level, its LUMO is a state of its box. A d band's centre is taken from 10 eV below the Fermi level to 5 eV above. The dipole is the whole cell's, and is positive where its positive end is on top. Lists of vibrations hold the other atoms still, and so can give a smaller imaginary one. Positions are those of the molecule and the atoms that hold it, with the vacuum along +z."}, "known_errors": ["This method's transition states missed our check against measurements: r²SCAN+rVV10 put 18 of 19, mostly of small molecules on silicon and metals, lower against the gas than experiments do, and was off by 0.38 eV on average (76% of their mean size, or 3.7 decades in a rate at 250 °C), and rev-vdW-DF2 by 0.30 eV (59%). A second check judged r²SCAN+rVV10's mean errors by pass marks that we fixed beforehand. Its measurements are mostly of small molecules, and its desorptions mostly of weakly bound ones, near 200 K. The 55 free-energy barriers to desorption from metals were 22% off, mostly too high, which passes, but is no better than guessing one value for all (rev-vdW-DF2 was 30% off, mostly too low, and misses). Without Au and Ag r²SCAN+rVV10's error is 32%, which would miss. The 31 on bare oxides and graphite were 18% off, which passes (rev-vdW-DF2 was 29% off, and misses). The 20 prefactors of desorption were 1.5 decades off, mostly too high, which only just passes, but is no better than guessing one value for all. The 16 free-energy barriers to a first reaction on metals were 26% off, mostly too low, which misses (rev-vdW-DF2 was 26% off, mostly too low, and misses). The 14 free-energy barriers to a layer's decomposition on metals were 51% off, mostly too high, which misses, and is no better than guessing one value for all (rev-vdW-DF2 was 50% off, and misses). The worst was four times too high, in a perfect layer that left its fragments no free site, and 3 more layers gave no value. The 10 chances that a precursor reacts at a collision were 4.2 decades off, too high in 8, which misses, and is no better than guessing one value for all (rev-vdW-DF2 was 4.0 decades off, too high in 8, and misses). About half of those references are our estimates from the dose that saturates a face, whereas the calculation is for its best site. The 12 chances that H₂ or CH₄ reacts at a collision with a metal were 1.6 decades off, too high in 12, which passes (rev-vdW-DF2 was 1.0 decades off, too high in 10, and passes). The 43 full layers' densities were 27% off, which misses. On metals the outcome was right for 42 of 43 molecules that react on heating, and 18 of 27 that leave whole, which misses. Another 5 of its slowest cases hadn't ended. No rate was checked for a precursor of Mo, Ru or Hf, on a native oxide, or for any precursor on a layer.", "Outside the rates, energies are electronic ones, extrapolated to no smearing, with no zero-point, thermal or entropy terms and no spin–orbit coupling. They hold for this slab and coverage, and the slab's size wasn't varied for this case.", "The layer is one small, perfect patch, and its neighbours' rearranging adds noise to every energy. A molecule beside a gap, a step or an earlier loss may go much sooner. One that has made further bonds to the face or to its neighbours, which this layer leaves out, may go much later.", "These are calculated steps on ideal slabs, and no forecast of whether or where a film grows, even where the methods agree. A rule that we built on such steps called 22 of 50 published cases of selective deposition rightly (44%), where always saying “no selectivity” gets 25."], "doubts": ["Some of these results are doubtful; see the notes after them."], "binding": {"value": {"quantity": "adsorption energy, which is negative where it binds. With its sign turned it's the barrier to desorption, if none lies in the way of adsorption", "eV": {"r²SCAN+rVV10": -0.72, "optB88-vdW": -0.43, "rev-vdW-DF2": -0.45, "RPBE": 0.76}, "agreement": "The slab's 3 methods with dispersion agree on the sign, and span 0.29 eV, or 40% of r²SCAN+rVV10's value. RPBE, without dispersion, has the opposite sign to r²SCAN+rVV10."}, "held_by": "1 bond between its O and the face's Ru and 3 hydrogen bonds between its H and the face's O", "shortest_distances_Å": {"its O to the face's Ru": 2.14, "its H to the face's O": 1.62}, "states": {"the surface alone": {"bonded_neighbours_Å": {"Ru88": "O146 2.05, 9 Ru at 2.55 to 2.72", "O132": "C130 1.26, Ru89 2.08"}, "bader_charges_e": {"Ru88": 0.26, "O132": -1.18}, "work_function_eV": 3.01, "d_band_centres_from_the_fermi_level_eV": {"Ru88": -1.8}, "dipole_e_Å": 1.8}, "the free molecule": {"bonded_neighbours_Å": {"O185": "H186 0.96, H187 0.96", "H186": "O185 0.96"}, "bader_charges_e": {"O185": -1.13, "H186": 0.57}, "homo_lumo_gap_eV": {"r²SCAN+rVV10": 7.22}}, "the bound molecule": {"bonded_neighbours_Å": {"Ru88": "O185 2.14, 9 Ru at 2.54 to 2.71", "O132": "C130 1.28, Ru89 2.12", "O185": "H187 0.98, H186 0.99, Ru88 2.14", "H186": "O185 0.99"}, "bader_charges_e": {"Ru88": 0.21, "O132": -1.22, "O185": -1.2, "H186": 0.65, "sum over the atoms from the gas": 0.09}, "work_function_eV": 2.93, "dipole_e_Å": 1.87}}, "vibrations": {"method": "r²SCAN+rVV10, harmonic, with imaginary wavenumbers written as negative", "moving_atoms": "H2O4", "zero_point_energy_less_the_reactants_eV": 0.14, "wavenumbers_per_cm": [3511, 3226, 1538, 1009, 992, 975, 947, 903, 536, 536, 527, 464, 394, 365, 349, 309, 296, 250]}, "positions_Å": "Ru88 17.50 5.44 12.26; Ru89 14.81 5.48 12.27; C130 14.24 6.72 14.95; O132 14.78 5.71 14.38; O185 17.32 5.32 14.40; H186 16.35 5.42 14.58; H187 17.57 4.39 14.58"}, "reactions": [{"sort": "the group's replacement by the co-reactant", "equation": "C₂H₃O₂* + H₂O → AcOH + OH*", "reacting_bonds": {"where_the_path's_search_began": "at a Ru atom bonded to one O and nine Ru, for the second molecule that was tried", "bonds_to_form": ["H186–O125"], "bonds_to_break": ["O185–H186"], "pairs_that_the_search_drew_together": ["O185–Ru84"], "bonds_free_to_break_or_stay": ["O124–Ru85", "O125–Ru84"]}, "outcome": "One saddle was found on the path.", "values": [{"quantity": "barrier, from the bound molecule to the highest saddle", "eV": {"r²SCAN+rVV10": 1.33, "optB88-vdW": 1.21, "rev-vdW-DF2": 1.24, "RPBE": 1.01}, "agreement": "The slab's 3 methods with dispersion span 0.12 eV, or 9% of r²SCAN+rVV10's value."}, {"quantity": "energy of the highest saddle, from the reactants apart", "eV": {"r²SCAN+rVV10": 0.61, "optB88-vdW": 0.77, "rev-vdW-DF2": 0.79, "RPBE": 1.77}, "agreement": "The slab's 3 methods with dispersion agree on the sign, and span 0.18 eV, or 30% of r²SCAN+rVV10's value. RPBE, without dispersion, has the same sign as r²SCAN+rVV10."}, {"quantity": "reaction energy with all the products on the surface, from the reactants apart", "eV": {"r²SCAN+rVV10": 0.48, "optB88-vdW": 0.63, "rev-vdW-DF2": 0.65, "RPBE": 1.64}, "agreement": "The slab's 3 methods with dispersion agree on the sign, and span 0.17 eV, or 35% of r²SCAN+rVV10's value. RPBE, without dispersion, has the same sign as r²SCAN+rVV10."}, {"quantity": "reaction energy with the by-product in the gas, from the reactants apart", "eV": {"r²SCAN+rVV10": 1.57, "optB88-vdW": 1.5, "rev-vdW-DF2": 1.38, "RPBE": 0.39}, "agreement": "The slab's 3 methods with dispersion agree on the sign, and span 0.19 eV, or 12% of r²SCAN+rVV10's value. RPBE, without dispersion, has the same sign as r²SCAN+rVV10."}, {"quantity": "desorption energy of the by-product, which includes the surface's relaxation afterwards, with no barrier searched for", "eV": {"r²SCAN+rVV10": 1.09, "optB88-vdW": 0.86, "rev-vdW-DF2": 0.73, "RPBE": -1.25}, "agreement": "The slab's 3 methods with dispersion agree on the sign, and span 0.36 eV, or 33% of r²SCAN+rVV10's value. RPBE, without dispersion, has the opposite sign to r²SCAN+rVV10."}], "states": [{"state": "the path's start", "is": "a minimum", "energy_eV": -0.72, "lengths_Å": {"H186–O125": 2.34, "O185–H186": 0.99, "O185–Ru84": 3.28, "O124–Ru85": 2.09, "O125–Ru84": 2.1}, "bonded_neighbours_Å": {"Ru84": "O125 2.10, 9 Ru at 2.54 to 2.73", "Ru85": "O124 2.09, 9 Ru at 2.55 to 2.72", "O124": "C123 1.25, Ru85 2.09", "O125": "C123 1.27, Ru84 2.10", "O185": "H187 0.98, H186 0.99, Ru88 2.14", "H186": "O185 0.99"}, "bader_charges_e": {"Ru84": 0.23, "Ru85": 0.25, "O124": -1.19, "O125": -1.21, "O185": -1.2, "H186": 0.65, "sum over the atoms from the gas": 0.09}, "work_function_eV": 2.93, "dipole_e_Å": 1.87, "other_bonds_since_the_reactants": "Ru88–O185 and Ru92–O146 formed, and Ru88–O146 parted"}, {"state": "the saddle", "is": "a saddle", "energy_eV": 0.61, "lengths_Å": {"H186–O125": 1.31, "O185–H186": 1.11, "O185–Ru84": 2.51, "O124–Ru85": 2.07, "O125–Ru84": 3.5}, "angles_deg": {"O185–H186–O125": 163, "Ru84–O125–H186": 44}, "imaginary_wavenumber_per_cm": 191, "bonded_neighbours_Å": {"Ru84": "9 Ru at 2.53 to 2.75", "Ru85": "O124 2.07, 9 Ru at 2.56 to 2.74", "O124": "C123 1.25, Ru85 2.07", "O125": "C123 1.27", "O185": "H187 0.98, H186 1.11, Ru88 2.15", "H186": "O185 1.11"}, "bader_charges_e": {"Ru84": 0.12, "Ru85": 0.26, "O124": -1.22, "O125": -1.27, "O185": -1.21, "H186": 0.66}, "work_function_eV": 3.12, "dipole_e_Å": 1.7, "other_bonds_since_the_reactants": "Ru88–O185 and Ru92–O146 formed, and Ru88–O146 parted"}, {"state": "the path's end", "is": "a minimum", "energy_eV": 0.48, "lengths_Å": {"H186–O125": 1.04, "O185–H186": 1.47, "O185–Ru84": 2.22, "O124–Ru85": 2.12, "O125–Ru84": 3.66}, "bonded_neighbours_Å": {"Ru84": "O185 2.22, 9 Ru at 2.54 to 2.77", "Ru85": "O124 2.12, 9 Ru at 2.56 to 2.74", "O124": "C123 1.23, Ru85 2.12", "O125": "H186 1.04, C123 1.31", "O185": "H187 0.98, Ru88 2.14, Ru84 2.22", "H186": "O125 1.04"}, "bader_charges_e": {"Ru84": 0.18, "Ru85": 0.23, "O124": -1.24, "O125": -1.24, "O185": -1.16, "H186": 0.66}, "work_function_eV": 3.02, "dipole_e_Å": 1.79, "other_bonds_since_the_reactants": "Ru88–O185 and Ru92–O146 formed, and Ru88–O146 parted"}, {"state": "the surface after the step", "is": "a minimum", "lengths_Å": {"O185–Ru84": 2.16}, "bonded_neighbours_Å": {"Ru84": "O185 2.16, 9 Ru at 2.56 to 2.73", "Ru85": "9 Ru at 2.53 to 2.72", "O185": "H187 0.97, Ru88 2.09, Ru84 2.16"}, "bader_charges_e": {"Ru84": 0.21, "Ru85": 0.06, "O185": -1.09}, "work_function_eV": 3.09, "dipole_e_Å": 1.73, "other_bonds_since_the_reactants": "Ru88–O185 and Ru92–O146 formed, and Ru88–O146 parted"}, {"state": "the leaving gas", "is": "a molecule of C₂H₄O₂", "lengths_Å": {"H186–O125": 0.97}, "bonded_neighbours_Å": {"O124": "C123 1.20", "O125": "H186 0.97, C123 1.36", "H186": "O125 0.97"}, "bader_charges_e": {"O124": -1.23, "O125": -1.15, "H186": 0.59}, "homo_lumo_gap_eV": {"r²SCAN+rVV10": 6.05}}], "vibrations_at_its_top": {"method": "r²SCAN+rVV10, harmonic, with imaginary wavenumbers written as negative", "moving_atoms": "C2H5O4", "zero_point_energy_less_the_reactants_eV": 0.02, "wavenumbers_per_cm": [3349, 3233, 3163, 3060, 1756, 1652, 1480, 1459, 1424, 1355, 1223, 1164, 1044, 1032, 967, 950, 847, 693, 641, 595, 537, 518, 458, 382, 294, 278, 236, 207, 169, 152, 119, 55, -191]}, "positions_Å": {"the saddle": "Ru84 2.74 3.14 12.26; Ru85 0.06 3.12 12.33; Ru88 4.00 5.41 12.25; C122 0.12 2.53 16.68; C123 0.87 3.05 15.48; O124 0.24 3.10 14.39; O125 2.07 3.40 15.68; H126 0.45 1.52 16.87; H127 -0.94 2.50 16.47; H128 0.34 3.14 17.56; O185 3.51 4.58 14.17; H186 2.71 4.12 14.80; H187 4.32 4.08 14.43", "the surface after the step": "Ru84 2.71 3.18 12.31; Ru85 0.02 3.11 12.26; Ru88 4.00 5.39 12.27; O185 3.33 4.39 13.98; H187 4.14 3.98 14.35"}}], "rates": {"about": "Rates are by transition-state theory, from each named method's energies on r²SCAN+rVV10's structures, with a value for each temperature. The spread is the range of the methods' logarithms. rev-vdW-DF2 and optB88-vdW are close kin, so their agreement shows little. Gases are ideal, with their translation, rigid rotation, symmetry number and spin. Calculated vibrations are r²SCAN+rVV10's harmonic ones, of the whole molecule and of the surface's light atoms that it engages. A small imaginary one counts as real, and any under 50 cm⁻¹ is raised to that. Every site is taken to cover 0.2 nm², to match the calculated one, to ignore its neighbours and to trap each molecule that strikes it while it's empty. Desorption follows from that by detailed balance. “At once” marks a constant over kT/h, about 10¹³ s⁻¹, where this theory fails and no spread is given. A reaction's rate is how fast an unreacted site is converted for good, if that were its only reaction. A layer's group that leaves as a molecule counts as lost only once it's in the gas. The rate includes the wait for a molecule, so it can't exceed the collisions, and methods that all reach that limit may still differ on the barrier. Tunnelling, other conformers and a weakly bound molecule's free gliding are left out, so the spread isn't the whole error. These are single steps on an ideal face, and not rates of growth.", "celsius": [150, 250, 350, 450], "gas_pressure_Pa": 10, "log10_collisions_with_a_site_per_second": [4.8, 4.7, 4.7, 4.7], "the_whole_molecule": {"vibrations": "calculated", "entropy_of_adsorption_J_per_mol_K_at_250_C_and_1_bar": -167, "desorption": {"log10_prefactor_per_second_at_250_C": 17.3, "arrhenius_activation_energy_eV_at_250_C": {"r²SCAN+rVV10": 0.61}, "log10_rate_constant_per_second": {"r²SCAN+rVV10": [9.9, 11.3, 12.3, 12.9], "rev-vdW-DF2": ["at once", "at once", "at once", "at once"], "optB88-vdW": ["at once", "at once", "at once", "at once"]}}, "log10_share_of_sites_taken_if_it_did_not_react": {"r²SCAN+rVV10": [-5.1, -6.6, -7.6, -8.3], "rev-vdW-DF2": [-8.3, -9.2, -9.8, -10.1], "optB88-vdW": [-8.5, -9.4, -9.9, -10.3], "spread": [3.4, 2.8, 2.3, 2.0]}}, "reactions": [{"equation": "C₂H₃O₂* + H₂O → AcOH + OH*", "vibrations": "calculated", "over_its_transition_state_from_the_bound_molecule": {"log10_prefactor_per_second_at_250_C": 13.7, "arrhenius_activation_energy_eV_at_250_C": {"r²SCAN+rVV10": 1.24, "rev-vdW-DF2": 1.14, "optB88-vdW": 1.11}, "log10_rate_constant_per_second": {"r²SCAN+rVV10": [-1.0, 1.8, 3.7, 5.1], "rev-vdW-DF2": [0.1, 2.7, 4.5, 5.8], "optB88-vdW": [0.5, 3.0, 4.7, 6.0], "spread": [1.5, 1.2, 1.0, 0.9]}}, "log10_reverse_rate_constant_per_second": {"r²SCAN+rVV10": [12.5, 12.7, 12.8, 12.9], "rev-vdW-DF2": [12.5, 12.7, 12.8, 12.9], "optB88-vdW": [12.5, 12.6, 12.8, 12.8], "spread": [0.0, 0.1, 0.0, 0.1]}, "desorption_of_its_by_product": {"log10_prefactor_per_second_at_250_C": 19.2, "arrhenius_activation_energy_eV_at_250_C": {"r²SCAN+rVV10": 1.01, "rev-vdW-DF2": 0.65, "optB88-vdW": 0.79}, "log10_rate_constant_per_second": {"r²SCAN+rVV10": [7.1, 9.4, 11.0, 12.1], "rev-vdW-DF2": [11.4, 12.9, "at once", "at once"], "optB88-vdW": [9.8, 11.6, 12.8, "at once"], "spread": [4.3, 3.5, null, null]}}, "log10_chance_that_a_colliding_molecule_reacts_before_it_leaves": {"r²SCAN+rVV10": [-16.4, -12.8, -10.4, -8.7], "rev-vdW-DF2": [-14.2, -11.4, -10.0, -9.1], "optB88-vdW": [-15.6, -12.2, -10.2, -9.0], "spread": [2.2, 1.4, 0.4, 0.4]}, "log10_rate_per_site_per_second": {"r²SCAN+rVV10": [-11.6, -8.1, -5.7, -4.1], "rev-vdW-DF2": [-9.4, -6.7, -5.3, -4.4], "optB88-vdW": [-10.8, -7.5, -5.5, -4.4], "spread": [2.2, 1.4, 0.4, 0.3]}}]}, "notes_on_the_results": {"doubts": ["The face has rearranged under the bound molecule, in that 1 of its Ru–O bonds parted. The binding includes that, and no barrier to it was searched for."]}, "run_times": ["r²SCAN+rVV10 relaxation, with the learned potential PET-MAD choosing the steps, 7 runs (179 to 187 atoms): 210 to 1,082 s each on 16 vCPUs (AMD EPYC, Intel Xeon).", "r²SCAN+rVV10 single point, with a search for lower electronic states, 13 runs (179 to 187 atoms): 1,702 to 3,394 s each on 16 vCPUs (AMD EPYC).", "r²SCAN+rVV10 relaxation of a molecule in the DFT code, with the learned potential PET-MAD choosing the steps, 3 runs (3 to 8 atoms): 14 to 76 s each on 8 vCPUs (AMD EPYC, Intel Xeon).", "r²SCAN+rVV10 single point of a molecule in the DFT code, with a search for lower electronic states, 3 runs (3 to 8 atoms): 15 to 74 s each on 8 vCPUs (AMD EPYC, Intel Xeon).", "search for the step's paths with the learned potential PET-MAD and D3(BJ) (187 atoms): 8,244 s on 32 vCPUs (AMD EPYC).", "r²SCAN+rVV10 search for saddles and their ends in the DFT code, with the learned potential PET-MAD choosing the steps, 2 runs (187 atoms): 1,569 to 6,516 s each on 16 vCPUs (AMD EPYC, Intel Xeon).", "anneals by molecular dynamics, and relaxations with a learned potential, and not DFT, 2 runs (179 atoms): 28 to 34 s each on one shared H100.", "rev-vdW-DF2 single point of a molecule in the DFT code, with a search for lower electronic states, 3 runs (3 to 8 atoms): 9 to 61 s each on 8 vCPUs (AMD EPYC, Intel Xeon).", "optB88-vdW single point of a molecule in the DFT code, with a search for lower electronic states, 3 runs (3 to 8 atoms): 16 to 61 s each on 8 vCPUs (AMD EPYC, Intel Xeon).", "RPBE single point of a molecule in the DFT code, with a search for lower electronic states, 3 runs (3 to 8 atoms): 6 to 35 s each on 8 vCPUs (AMD EPYC, Intel Xeon).", "rev-vdW-DF2 single point, with a search for lower electronic states (184 atoms): 1,290 s on 16 vCPUs (AMD EPYC).", "optB88-vdW single point, with a search for lower electronic states (184 atoms): 1,876 s on 16 vCPUs (Intel Xeon).", "RPBE single point, with a search for lower electronic states (184 atoms): 1,174 s on 16 vCPUs (AMD EPYC).", "rev-vdW-DF2 single points on 4 structures in the DFT code, with a search for lower electronic states, 2 runs (187 atoms): 3,639 to 5,566 s each on 16 vCPUs (AMD EPYC).", "optB88-vdW single points on 4 structures in the DFT code, with a search for lower electronic states, 2 runs (187 atoms): 3,599 to 3,710 s each on 16 vCPUs (AMD EPYC, Intel Xeon).", "RPBE single points on 4 structures in the DFT code, with a search for lower electronic states, 2 runs (187 atoms): 3,328 to 3,366 s each on 16 vCPUs (AMD EPYC).", "r²SCAN+rVV10 force constants by finite differences in the DFT code, 6 runs (179 to 187 atoms): 1,142 to 6,791 s each on 16 vCPUs (AMD EPYC, Intel Xeon).", "r²SCAN+rVV10 force constants by finite differences in the DFT code, 2 runs (3 to 8 atoms): 57 to 525 s each on 8 vCPUs (AMD EPYC, Intel Xeon)."]}